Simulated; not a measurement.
{"step": "MoO(OH)Cl2* → MoOCl2* + OH*", "face": "Mo₃Si(110)", "about": "Part of a network of reactions for the thermal atomic layer deposition of Mo3Si on itself. The slab was cut from the crystal at rev-vdW-DF2's lattice (a = 4.891 Å), and is 6.7 Å thick, with its lowest 44% of atoms held and Si outermost. In rev-vdW-DF2 it had the lowest surface energy of 15 endings of 5 low-index faces that aren't polar, each in its smallest cell, at chemical potentials midway between those of the film's equilibria with its two neighbouring solids. In rev-vdW-DF2's tests of this slab with Cl, CO and an adatom, a finer k-mesh than the energies' moved an energy of adsorption by up to 0.008 eV (0.5%), a wider cell (where the site was the same) by 0.005 eV (0.3%), and more held layers by 0.05 eV (3.1%), where the percentages are of those energies' mean size.", "method": "Plane-wave PAW DFT in our DFT code. rev-vdW-DF2 made the structures and vibrations, from starts that learned potentials proposed, and r²SCAN+rVV10, optB88-vdW and RPBE are single points on those structures. optB88-vdW is close kin to rev-vdW-DF2, so their agreement shows little, and RPBE has no dispersion, so it binds large fragments too weakly. A star marks what is adsorbed. Each fragment is alone in its cell on a clean face, where a film that grows is crowded and rough. Energies are electronic, with no zero-point energy unless they say so. The slab is Mo48Si24, with its lowest 32 atoms held, in a cell of 1.35 nm² by 22.5 Å, with a dipole correction. Its k-mesh is 2×2 shifted for structures and 3×3 shifted for energies, which are extrapolated from a Gaussian smearing of 0.2 eV. Each energy had a search for lower electronic states. rev-vdW-DF2's also tested for a magnet, and the other methods have spin only where it found one. Wavenumbers are with the slab held still, so by the reduced mass the stretch of a bond to one of its atoms is too low, by up to about half where that atom is much the lighter. Reactants and products are each at their lowest found, and apart, from runs that aren't among those timed here. Atoms count as bonded within 1.22 times the sum of their covalent radii plus 0.1 Å, and hollows of different stacking aren't told apart.", "search": "The learned potential PET-MAD began 18 scans and 40 guesses with the bonds half made, and refined the lowest, which it also tried at 24 other places. Another learned potential climbed from 32 copies of the lowest tops. DFT tried 4 of the lowest paths, and a lower one may exist. Moves between sites and conformers are taken to be faster than the step. One calculator jumped between all these structures, which is the likely cause of any warning on its trajectory's energy.", "known_errors": ["Against 15 barriers of small molecules on Ru, Rh, Ir and NiAl, derived from measurements (three are those of functionals that match molecular beams, one of them RPBE), the mean absolute error was 0.41 eV (46% of the mean size) in rev-vdW-DF2, 0.50 (55%) in r²SCAN+rVV10, 0.35 (39%) in optB88-vdW and 0.16 (18%) in RPBE. On average rev-vdW-DF2 put the 7 from the gas 0.56 eV (77%) too low, the 5 splittings on the surface 0.29 eV (31%) too low and the 3 recombinations 0.28 eV (22%) too high. In rev-vdW-DF2, 29 differences between them of over 0.2 eV (0.87 on average) were 58% off, and 86% had the right sign. So rev-vdW-DF2 missed our pass mark (0.2 eV and 25%, with differences under 50% off and 85% right in sign). RPBE met it. Trends between faces are barely tested. No measured case had a halogen, a precursor or a large ligand, or was on Mo or a silicide.", "In all 26 whole reactions that were checked against tabulated enthalpies (of metal halides, carbonyls and RuO₄), all four methods put the way from the gaseous precursor to the film too far uphill, by a mean 1.6 to 1.9 eV a molecule (47% to 57% of the mean size). Their spread doesn't show this error, and how it's shared among the steps is unknown.", "A random 162 steps were searched again on PET-MAD alone, about three times as hard and from another seed. In rev-vdW-DF2 its top was over 0.1 eV lower (about 14% of a typical barrier) in 24, and that much higher in 11. Only 10 of the lower ones were converged saddles that lead to the products, and those were at most 0.5 eV lower.", "As a test of the program alone, VASP made r²SCAN+rVV10 single points on the same structures for 1099 steps of smaller fragments without spin. Its barriers differed from our DFT code's by a mean 0.004 eV (0.6% of their mean size), and by at most 0.03."], "outcome": "The top is a saddle that was converged on DFT's forces, with a negative curvature along its mode. DFT relaxations from its two sides gave the structures before and after it. Those could stop at 0.05 eV/Å, so either may be a shelf and no true minimum.", "top_above_the_reactants_eV": {"rev-vdW-DF2": 0.43, "r²SCAN+rVV10": 0.48, "optB88-vdW": 0.41, "RPBE": 0.34, "range": "0.14 eV, 34% of their mean size (0.07 eV without RPBE)"}, "reaction_energy_eV": {"rev-vdW-DF2": 0.0, "r²SCAN+rVV10": 0.08, "optB88-vdW": -0.01, "RPBE": -0.22, "range": "0.30 eV, of values near zero (0.09 eV without RPBE)", "signs": "differ, but only by RPBE's"}, "rates": {"about": "By transition-state theory, at kT/h over the highest in free energy of the top and the two sides, with no tunnelling, diffusion or count of equivalent paths. Where two fragments meet, a constant is per site, and is to be multiplied by both coverages. The adsorbate's atoms vibrate harmonically on a rigid slab, with imaginary modes and those under 50 cm⁻¹ raised to that, which understates the entropy of what is loosely bound.", "°C": [200, 300, 400], "forward": {"rev-vdW-DF2_zero_point_change_to_the_top_eV": -0.04, "rev-vdW-DF2_prefactor_over_the_top_at_300_°C_per_s": "1.1e+13", "log10_rate_constant_per_s": {"rev-vdW-DF2": [8.8, 9.6, 10.1], "r²SCAN+rVV10": [8.3, 9.2, 9.8], "optB88-vdW": [9.0, 9.8, 10.3], "RPBE": [9.8, 10.4, 10.8], "range": [1.5, 1.2, 1.0], "range_without_RPBE": [0.7, 0.6, 0.5]}}, "backward": {"rev-vdW-DF2_zero_point_change_to_the_top_eV": 0.0, "rev-vdW-DF2_prefactor_over_the_top_at_300_°C_per_s": "1.4e+12", "log10_rate_constant_per_s": {"rev-vdW-DF2": [7.6, 8.4, 8.9], "r²SCAN+rVV10": [7.9, 8.7, 9.2], "optB88-vdW": [7.7, 8.4, 9.0], "RPBE": [6.2, 7.2, 7.9], "range": [1.7, 1.5, 1.3], "range_without_RPBE": [0.3, 0.3, 0.3]}}}, "in_rev-vdW-DF2": {"apart": {"MoO(OH)Cl2*": "Mo to 3 Mo and 2 Si; Cl to 1 Mo; O to 1 Si; O to 1 Mo and 1 Si", "MoOCl2*": "Mo to 3 Mo and 2 Si; Cl to 1 Mo; O to 1 Mo and 1 Si", "OH*": "O to 1 Si"}, "along_the_path": {"before": {"eV_against_the_top_on_the_structures_mesh": -0.11, "parting_Mo1–O4_Å": 2.28, "bonded": "Mo to 3 Mo and 2 Si; Cl to 1 Mo; O to 1 Si; O to 1 Mo and 1 Si"}, "top": {"eV_against_the_top_on_the_structures_mesh": 0.0, "parting_Mo1–O4_Å": 2.67, "bonded": "Mo to 3 Mo and 2 Si; Cl to 1 Mo; O to 1 Si; O to 1 Mo and 1 Si"}, "after": {"eV_against_the_top_on_the_structures_mesh": -0.16, "parting_Mo1–O4_Å": 3.24, "bonded": "Mo to 3 Mo and 2 Si; Cl to 1 Mo; O to 1 Mo and 1 Si (×2)"}}, "at_the_top": {"bonds_to_the_slab_Å": {"Mo1–Si(s)": [2.47, 2.54], "Mo1–Mo(s)": [2.75, 2.79, 3.26], "Cl3–Mo(s)": [2.53], "O4–Si(s)": [1.75], "O6–Si(s)": [1.72], "O6–Mo(s)": [2.11]}, "own_bonds_Å": {"Mo1–Cl2": 2.33, "Mo1–Cl3": 2.56, "O4–H5": 0.98, "Mo1–O6": 2.11}, "bader_charge_e": -2.18, "bader_charges_e": {"Mo1": 1.0, "Cl2": -0.51, "Cl3": -0.56, "O4": -1.33, "H5": 0.57, "O6": -1.34}, "work_function_eV": {"clean": 4.7, "with_it": 5.31}, "d_band_centre_of_the_bonded_atoms_when_clean_eV": -0.34, "largest_move_of_a_slab_atom_Å": 0.21, "wavenumbers_cm-1": "132i 56 88 95 116 135 154 198 202 243 255 338 384 511 525 564 755 3584", "structure_Å": "Mo1 0.00 0.00 1.08; Cl2 0.59 0.51 3.28; Cl3 0.35 -2.40 1.90; O4 -2.51 -0.74 1.59; H5 -2.70 -1.39 2.30; O6 -0.69 1.99 1.02; Mo(s) 0.29 -0.63 -1.62; Mo(s) -1.74 0.72 -1.59; Mo(s) 0.73 2.09 -0.54; Si(s) 2.28 0.08 0.13; Si(s) -1.90 -1.36 0.08; Mo(s) -0.12 -3.23 -0.45; Si(s) -1.75 2.95 0.07"}}, "run_times": ["a search for a fragment's poses with the learned potential PET-MAD (78 atoms): 597 s on 16 vCPUs (AMD EPYC).", "a search for a step's saddles with the learned potential PET-MAD (78 atoms): 496 s on 16 vCPUs (AMD EPYC).", "rev-vdW-DF2 search for a saddle and its ends in our DFT code, with the learned potential PET-MAD choosing the steps, 2 runs (78 atoms): 938 to 1,517 s each on 16 vCPUs (AMD EPYC).", "rev-vdW-DF2 relaxation of a slab in our DFT code (72 atoms): 31 s on 16 vCPUs (AMD EPYC).", "rev-vdW-DF2 single point on a slab in our DFT code, with a search for lower electronic states, 3 runs (72 to 78 atoms): 19 to 399 s each on 16 vCPUs (AMD EPYC).", "r²SCAN+rVV10 single point on a slab in our DFT code, with a search for lower electronic states, 2 runs (72 to 78 atoms): 95 to 220 s each on 16 vCPUs (AMD EPYC).", "optB88-vdW single point on a slab in our DFT code, with a search for lower electronic states, 2 runs (72 to 78 atoms): 30 to 79 s each on 16 vCPUs (AMD EPYC).", "RPBE single point on a slab in our DFT code, with a search for lower electronic states, 2 runs (72 to 78 atoms): 39 to 67 s each on 16 vCPUs (AMD EPYC).", "searches for saddles and their ends with a learned potential, and not DFT (78 atoms): 22 s on one shared H100.", "rev-vdW-DF2 force constants of an adsorbate by finite differences in our DFT code (78 atoms): 746 s on 16 vCPUs (AMD EPYC)."]}